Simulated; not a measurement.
{"formula": "WPt2Au", "space_group": "P4/mmm", "property": "optical response and colour of a metal", "method": {"name": "r²SCAN", "program": "dft", "known_error": "In our tests on 21 metals, its reflectance near 633 nm missed the measured one by 4 percentage points in the median, but by 19 to 28 in copper, TiN and AuAl₂, and in an earlier test by 38 in VN."}, "notes": ["The spectrum is that of independent particles, without local fields or spin–orbit coupling. The free electrons' damping isn't calculated, but taken as 0.1 eV. The transitions between bands are smeared by 0.1 eV, and their lifetimes, which would smooth peaks and dips, are left out.", "A reflectance is a flat surface's at normal incidence, and the colour is that of its mirror reflection in daylight. They and ε are means over polarisations. The film is free-standing and has that mean ε, and the sunlight is AM1.5G. The sphere is far smaller than the wavelength, and a value for a range is a mean over photon energy. The dip is the lowest clear local minimum from 390 to 750 nm, and its place is only rough.", "r²SCAN puts the filled d bands of Au too high, so any transitions from them begin too low, in a true metal by some tenths of an eV.", "The lowest plasmon is taken as the first energy at which ε₁ rises through zero with an ε₂ under 2, or under 5 if that zero is sharp."], "structure": {"cell": {"a": 2.815, "c": 8.018}, "sites": [["W", "1a", 0, 0, 0], ["Pt", "2h", 0.5, 0.5, 0.2309], ["Au", "1b", 0, 0, 0.5]], "relaxed_in": "r²SCAN", "starting_structure": "a calculated one from the Alexandria database"}, "values": {"unscreened_plasma_energy_of_free_electrons_eV": 6.07, "least_unscreened_plasma_energy_over_polarisations_eV": 5.62, "polarisation_of_plasmon_and_onset": "across c", "lowest_plasmon_eV": null, "interband_onset_eV": null, "reflectance_percent": {"450 nm": 61, "550 nm": 57, "633 nm": 64, "650 nm": 65}, "permittivity_at_633_nm": {"ε1": -7.8, "ε2": 27}, "dip_in_reflectance": {"wavelength_nm": 520, "reflectance_percent": 56}, "interband_ε2": {"0.5 eV": 88, "0.75 eV": 56, "1 eV": 46, "1.25 eV": 31, "1.5 eV": 28, "2 eV": 25, "3 eV": 18, "5 eV": 9.7}, "plasmonic_quality_−ε1/ε2_at_633_nm": 0.29, "colour_CIELAB": {"L*": 81, "a*": 5, "b*": -1, "C*": 6}, "sunlight_absorbed_by_an_opaque_piece_percent": 34, "daylight_through_a_10_nm_film_percent": 18, "width_of_hyperbolic_range_eV": 0.0, "absorption_of_a_small_sphere_in_water_um2_per_um3": {"400 to 700 nm": 11, "700 to 1350 nm": 4.0}, "mean_interband_ε2_from_800_to_2500_nm": 46}, "ground_state": {"method": "r²SCAN", "program": "dft", "energy_above_hull_meV_per_atom": 49, "magnetic_order": "none"}, "notes_on_the_results": {"notes": ["The free electrons' plasma energy is 6.07 eV (6.3 across c and 5.6 along c). The plasmon is given for light polarised across c, where the crystal conducts best. That polarisation's ε₁ first rises through zero at 12.16 eV, but with an ε₂ of 2.2 that is too damped to count as a plasmon. With such a loss a zero counts only if its width is under a fifth of its energy, and this one's width is 4.88 eV. That polarisation has no plasmon up to 24 eV.", "Up to 8 eV, the mean ε₂ of the transitions between bands has a local peak of 93 at 0.4 eV. For light polarised across c, the ε₂ of the transitions between bands is already over 1 at 0.3 eV, the lowest energy that is looked at, so no onset is given.", "The absorption of a small sphere of it in water has no strong, clear peak between 0.5 and 5 eV, but rises to 56 μm² per μm³ by 5 eV. The sphere's plasmon needs ε₁ near −3.5 and a small ε₂.", "From 3.34 eV to 4.10 eV, ε₁ is negative for one polarisation and positive for another, and that is the widest of several such stretches. But to count as hyperbolic it has to be larger in size than ε₂ in both, and no such range is 0.05 eV wide. Within that stretch it comes nearest at 3.64 eV, where ε is −5.5 + 15i across c and 2.7 + 14i along c."]}, "run_times": {"this_property": ["r²SCAN single point with independent-particle optics (4 atoms, 968 k-points, 484-point k-mesh for the optics, 71 bands, k·p interpolation between the k-points): 45 s on 4 vCPUs (AMD EPYC)."]}}